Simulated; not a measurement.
{"material": "amorphous SiO₂/largely crystalline HfO₂ with an oxide layer of 50% B and 50% La", "family": "dipole layers between amorphous silica and largely crystalline hafnia", "design": {"dopant": "B", "codopant": "La", "share": 50}, "added_cations_1e14_per_cm2": {"B": 3.63, "La": 3.63}, "method": "Learned potentials made this structure. NEP89 quenched the two films, and PET-MAD relaxed them, and then, with every mass set to 25 u, melted the middle of the stack at 5000 K, held it at 3200 K for 4.5 ps, cooled it to 1400 K in 9 ps and then to 100 K, and relaxed it. r²SCAN at 500 eV (PAW, Γ point, dipole correction) then relaxed it for up to 12 steps, towards 0.12 eV/Å. Atoms tagged 0 stayed where the potentials put them, and those tagged 2 moved as one body. The undoped stacks' and crystalline oxides' values were calculated beforehand in the DFT code, with the same PAW files. A threshold shift is the vacuum step of a blank, which is the same stack with a layer of HfO₂, less this stack's.", "check_against_measurements": "This method missed its check: for six elements, differences between mean shifts were 0.32 V off, where 0.25 was allowed and predicting no change gives 0.44. That supports a large change's direction, and not its size. The other quantities are unchecked.", "limits": "There is no silicon channel, gate metal or fixed charge, and the layer was put at the interface by hand. The potentials have no explicit long-range electrostatics. PET-MAD's energies favour large dipoles more than r²SCAN's do, so it probably exaggerates differences between layers. The slab's free faces can set its gap. The melt's height is fixed by an assumed volume for each oxide, which the added thickness mostly repeats.", "note": "This is one small glass. Its step scatters from glass to glass by 0.6 to 1.2 V, depending on the layer, so only the mean of many is a prediction. A state's shares are as the DFT code divides it among the atoms, and another division would give other shares.", "zero_of_the_shifts": "The blank only adds HfO₂ to HfO₂, which should shift nothing, yet its vacuum step lies 0.26 ± 0.05 V from that of the stack with no layer, for an unknown cause. So the zero of these shifts is unsure by about that much, and those from the blank were mostly more negative than the measured ones.", "threshold_shift_of_all_cells_V": {"mean": -0.439, "standard_error": 0.071, "cells": 127, "mean_from_the_stack_with_no_layer": -0.179}, "r2SCAN": {"vacuum_step_hafnia_less_silica_eV": -1.256, "slab_gap_eV": 4.45, "highest_filled_state_shares": {"O": 0.94, "Si": 0.0, "Hf": 0.02, "B": 0.02, "La": 0.01}, "lowest_empty_state_shares": {"O": 0.39, "Si": 0.0, "Hf": 0.61, "B": 0.0, "La": 0.0}, "threshold_shift_V": -0.127, "largest_force_left_eV_per_angstrom": 0.102, "dopants": {"B": {"effective_coordination_number": 3.22, "oxygen_bond_angstrom": 1.392, "share_of_its_oxygens_on_Si": 0.5, "share_of_its_oxygens_on_Hf": 0.33}, "La": {"effective_coordination_number": 4.75, "oxygen_bond_angstrom": 2.366, "share_of_its_oxygens_on_Si": 0.12, "share_of_its_oxygens_on_Hf": 0.71}}, "Si_O_Si_bridges": 44, "oxygens_on_one_Si": 8, "O_O_bonds": 0}, "structure_from_the_learned_potentials": {"cell_angstrom": [10.5, 10.5, 29.0], "elements": "O O O O O O O O Si O Si O O O Si O Si O O Si O Si O O Si Si Si O O O Si O O O Si O Si O O O Si O O O O O O O O Si Si Si Si O Si O O O O Si O O Si O Si O Si O O O Si Si Hf O O Hf Hf O O O O Hf O O O O O Hf O Hf O O O O Hf O O Hf O Hf O Hf O O O O O O Hf O O O O Hf Hf Hf O Hf O O Hf O O O Hf O Hf O O O Hf Hf O O Hf O Hf O O O Hf O Hf O O O O B O O O La B B O La La La O O O O B O", "tags": "00101010110110110010100000011110010101010110100010100010111100111010101121212222121221211112112121121212221122221211212211212212212211211112121111111111111111111111", "positions_angstrom": [[5.346, 7.885, 5.489], [6.791, 5.822, 5.89], [8.364, 9.113, 9.734], [0.037, 2.566, 6.705], [3.84, 8.615, 9.589], [3.437, 4.273, 8.124], [8.206, 7.006, 11.387], [1.665, 0.792, 5.737], [3.698, 7.373, 12.874], [7.559, 0.908, 10.53], [1.586, 2.216, 6.499], [7.212, 4.653, 9.873], [1.374, 9.596, 10.632], [2.336, 8.826, 7.236], [8.338, 0.185, 9.31], [1.974, 3.649, 10.043], [7.77, 0.373, 6.338], [4.191, 5.452, 5.866], [5.833, 2.923, 11.378], [1.474, 7.513, 7.712], [7.616, 1.369, 13.335], [8.383, 5.905, 6.159], [7.542, 0.557, 7.934], [5.347, 9.317, 7.686], [9.937, 8.491, 5.949], [5.214, 8.133, 8.8], [2.143, 9.734, 5.875], [1.067, 4.008, 12.425], [4.54, 8.722, 13.028], [4.925, 0.514, 11.841], [0.326, 0.35, 10.726], [5.153, 6.782, 7.885], [8.458, 3.424, 8.025], [3.35, 2.674, 12.158], [2.932, 2.97, 8.939], [4.693, 6.085, 12.736], [5.375, 6.476, 6.288], [6.798, 4.963, 12.509], [8.534, 5.994, 7.785], [2.72, 7.556, 11.627], [9.028, 3.075, 6.527], [8.433, 2.997, 11.546], [9.672, 5.26, 9.999], [8.937, 9.77, 6.039], [0.19, 7.211, 11.783], [9.098, 7.178, 5.413], [3.725, 9.862, 5.434], [1.899, 6.135, 6.932], [9.949, 0.579, 9.358], [8.52, 4.809, 8.895], [5.625, 9.875, 12.794], [2.922, 4.879, 6.693], [5.168, 9.394, 6.057], [10.449, 7.977, 7.404], [7.473, 8.308, 10.83], [0.84, 8.941, 5.17], [6.214, 7.808, 9.974], [1.231, 1.567, 11.206], [9.668, 0.383, 11.939], [1.892, 2.993, 11.52], [6.382, 10.398, 5.624], [2.355, 1.893, 7.886], [2.394, 8.335, 10.268], [4.046, 2.07, 9.735], [8.315, 1.394, 11.905], [8.192, 1.866, 5.83], [4.556, 1.991, 11.284], [2.261, 3.598, 5.902], [1.629, 7.315, 9.284], [8.988, 4.465, 5.675], [9.592, 6.13, 11.406], [7.079, 3.917, 11.315], [3.97, 2.407, 23.404], [6.766, 7.647, 20.173], [2.681, 4.16, 23.774], [0.207, 7.714, 18.594], [1.304, 4.158, 22.305], [0.182, 9.409, 22.008], [7.962, 5.902, 21.814], [7.956, 9.404, 21.813], [6.741, 4.206, 20.138], [3.967, 9.407, 23.405], [3.989, 7.553, 19.855], [5.435, 5.908, 22.007], [5.121, 7.657, 23.826], [4.037, 4.19, 19.975], [2.708, 9.407, 21.822], [0.229, 4.24, 18.355], [9.292, 7.615, 20.029], [2.82, 2.54, 19.652], [9.699, 9.586, 18.518], [7.926, 7.656, 23.766], [7.144, 0.638, 20.092], [9.453, 6.166, 17.999], [1.304, 7.66, 22.306], [9.676, 1.767, 18.911], [2.676, 0.657, 23.776], [2.891, 5.852, 19.665], [1.487, 7.642, 20.167], [3.972, 5.907, 23.402], [1.635, 9.24, 18.055], [6.556, 4.158, 22.299], [7.539, 3.633, 15.312], [10.367, 7.66, 23.83], [5.123, 4.157, 23.827], [2.678, 7.66, 23.778], [1.452, 5.923, 18.175], [1.509, 4.17, 20.152], [9.215, 9.407, 23.397], [2.712, 5.911, 21.821], [0.185, 2.409, 22.008], [5.431, 9.409, 22.009], [4.901, 7.932, 16.542], [9.217, 2.408, 23.398], [9.211, 2.286, 15.486], [0.529, 0.635, 18.021], [5.118, 0.658, 23.829], [2.874, 9.293, 19.668], [7.925, 0.66, 23.762], [10.365, 0.658, 23.826], [8.094, 5.954, 19.641], [4.381, 2.229, 18.441], [7.928, 4.16, 23.775], [6.982, 9.085, 18.026], [6.548, 0.659, 22.297], [7.959, 2.416, 21.814], [8.047, 9.303, 19.673], [0.188, 5.91, 22.013], [10.37, 4.156, 23.828], [4.212, 5.756, 18.05], [1.302, 0.658, 22.304], [9.217, 5.906, 23.4], [7.717, 0.889, 15.656], [6.012, 10.367, 14.274], [6.551, 7.659, 22.296], [6.769, 5.946, 18.083], [5.454, 4.054, 18.439], [0.061, 0.941, 16.168], [2.699, 7.195, 14.14], [2.71, 2.405, 21.822], [5.446, 7.721, 18.394], [5.432, 2.409, 22.009], [8.043, 2.491, 19.69], [1.89, 0.654, 20.0], [4.499, 9.741, 18.705], [6.963, 2.634, 18.043], [9.981, 3.049, 13.854], [5.977, 5.767, 13.233], [9.873, 7.275, 15.126], [9.518, 5.121, 12.726], [5.794, 2.073, 14.988], [5.839, 0.585, 17.282], [6.241, 3.263, 15.505], [10.314, 4.034, 13.003], [9.258, 4.247, 19.724], [4.179, 6.09, 15.708], [8.305, 5.825, 15.868], [0.551, 8.205, 13.707], [1.541, 2.589, 18.091], [9.805, 3.823, 16.646], [5.379, 4.024, 16.289], [6.94, 9.22, 12.063], [6.812, 1.034, 14.529], [6.295, 6.189, 14.473]]}, "structure_after_r2SCAN": {"cell_angstrom": [10.5, 10.5, 29.0], "elements": "O O O O O O O O Si O Si O O O Si O Si O O Si O Si O O Si Si Si O O O Si O O O Si O Si O O O Si O O O O O O O O Si Si Si Si O Si O O O O Si O O Si O Si O Si O O O Si Si Hf O O Hf Hf O O O O Hf O O O O O Hf O Hf O O O O Hf O O Hf O Hf O Hf O O O O O O Hf O O O O Hf Hf Hf O Hf O O Hf O O O Hf O Hf O O O Hf Hf O O Hf O Hf O O O Hf O Hf O O O O B O O O La B B O La La La O O O O B O", "tags": "00101010110110110010100000011110010101010110100010100010111100111010101121212222121221211112112121121212221122221211212211212212212211211112121111111111111111111111", "positions_angstrom": [[5.346, 7.885, 5.489], [6.791, 5.822, 5.89], [8.386, 9.082, 9.69], [0.037, 2.566, 6.705], [3.843, 8.6, 9.592], [3.437, 4.273, 8.124], [8.222, 6.985, 11.377], [1.665, 0.792, 5.737], [3.739, 7.347, 12.857], [7.589, 0.894, 10.479], [1.586, 2.216, 6.499], [7.198, 4.659, 9.843], [1.414, 9.573, 10.645], [2.336, 8.826, 7.236], [8.375, 0.158, 9.28], [1.97, 3.64, 10.036], [7.77, 0.373, 6.338], [4.191, 5.452, 5.866], [5.86, 2.903, 11.347], [1.474, 7.513, 7.712], [7.618, 1.33, 13.233], [8.383, 5.905, 6.159], [7.542, 0.557, 7.934], [5.347, 9.317, 7.686], [9.937, 8.491, 5.949], [5.214, 8.133, 8.8], [2.143, 9.734, 5.875], [1.132, 4.021, 12.413], [4.549, 8.718, 12.947], [4.953, 0.504, 11.814], [0.362, 0.329, 10.702], [5.153, 6.782, 7.885], [8.458, 3.424, 8.025], [3.38, 2.657, 12.15], [2.932, 2.97, 8.939], [4.751, 6.07, 12.792], [5.375, 6.476, 6.288], [6.836, 4.942, 12.462], [8.534, 5.994, 7.785], [2.746, 7.467, 11.612], [9.028, 3.075, 6.527], [8.462, 2.993, 11.475], [9.673, 5.255, 10.009], [8.937, 9.77, 6.039], [0.188, 7.238, 11.822], [9.098, 7.178, 5.413], [3.725, 9.862, 5.434], [1.899, 6.135, 6.932], [9.991, 0.539, 9.322], [8.52, 4.809, 8.895], [5.657, 9.852, 12.742], [2.922, 4.879, 6.693], [5.168, 9.394, 6.057], [10.449, 7.977, 7.404], [7.499, 8.281, 10.793], [0.84, 8.941, 5.17], [6.229, 7.79, 9.954], [1.262, 1.546, 11.197], [9.693, 0.378, 11.886], [1.925, 2.974, 11.509], [6.382, 10.398, 5.624], [2.355, 1.893, 7.886], [2.407, 8.294, 10.281], [4.05, 2.068, 9.723], [8.352, 1.392, 11.837], [8.192, 1.866, 5.83], [4.579, 1.978, 11.262], [2.261, 3.598, 5.902], [1.626, 7.3, 9.283], [8.988, 4.465, 5.675], [9.622, 6.135, 11.42], [7.094, 3.898, 11.273], [4.236, 2.258, 23.26], [7.043, 7.508, 20.037], [2.947, 4.012, 23.63], [0.46, 7.564, 18.401], [1.57, 4.01, 22.16], [0.448, 9.261, 21.864], [8.228, 5.754, 21.67], [8.222, 9.256, 21.669], [6.989, 4.065, 19.997], [4.232, 9.258, 23.261], [4.236, 7.421, 19.774], [5.701, 5.76, 21.862], [5.386, 7.509, 23.681], [4.265, 4.033, 19.839], [2.974, 9.259, 21.678], [0.488, 4.141, 18.201], [9.558, 7.467, 19.864], [3.03, 2.392, 19.503], [9.95, 9.375, 18.308], [8.192, 7.507, 23.622], [7.35, 0.474, 19.966], [9.748, 5.963, 17.9], [1.569, 7.512, 22.162], [9.844, 1.436, 18.821], [2.941, 0.509, 23.632], [3.149, 5.72, 19.534], [1.731, 7.492, 19.998], [4.238, 5.758, 23.258], [1.908, 9.106, 17.884], [6.821, 4.01, 22.155], [7.713, 3.519, 15.213], [10.633, 7.511, 23.685], [5.388, 4.009, 23.683], [2.944, 7.512, 23.634], [1.772, 5.777, 17.973], [1.746, 4.044, 19.997], [9.481, 9.258, 23.253], [2.978, 5.762, 21.677], [0.45, 2.261, 21.864], [5.697, 9.261, 21.865], [5.053, 7.845, 16.492], [9.483, 2.26, 23.254], [9.364, 2.154, 15.39], [0.753, 0.456, 17.857], [5.384, 0.51, 23.685], [3.105, 9.146, 19.538], [8.191, 0.511, 23.618], [10.631, 0.51, 23.682], [8.373, 5.789, 19.514], [4.579, 2.097, 18.28], [8.194, 4.012, 23.631], [7.231, 8.942, 17.894], [6.814, 0.511, 22.153], [8.224, 2.268, 21.67], [8.316, 9.166, 19.516], [0.453, 5.762, 21.869], [10.635, 4.008, 23.684], [4.527, 5.661, 17.989], [1.567, 0.51, 22.16], [9.482, 5.758, 23.256], [7.875, 0.757, 15.527], [6.077, 10.298, 14.23], [6.817, 7.51, 22.152], [7.069, 5.824, 17.947], [5.687, 3.9, 18.327], [0.238, 0.788, 16.018], [2.777, 7.196, 14.152], [2.976, 2.257, 21.678], [5.692, 7.579, 18.314], [5.698, 2.261, 21.865], [8.274, 2.309, 19.543], [2.123, 0.503, 19.868], [4.755, 9.597, 18.644], [7.182, 2.473, 17.901], [10.056, 2.952, 13.743], [6.059, 5.744, 13.228], [10.094, 7.24, 15.286], [9.566, 5.097, 12.73], [5.932, 1.992, 14.954], [6.008, 0.402, 17.158], [6.412, 3.18, 15.434], [10.37, 4.001, 12.96], [9.507, 4.04, 19.552], [4.288, 6.015, 15.663], [8.456, 5.723, 15.809], [0.636, 8.226, 13.778], [1.718, 2.419, 17.962], [10.001, 3.649, 16.548], [5.579, 3.978, 16.199], [6.967, 9.205, 12.01], [6.912, 0.959, 14.455], [6.428, 6.15, 14.455]]}, "run_times": ["melt and quench of 2 cells with the learned potential PET-MAD, 64 runs (164 atoms): 2,577 to 6,967 s each on 4 vCPUs (AMD EPYC, Intel Xeon).", "r²SCAN relaxation, 128 runs (164 atoms): 108 to 1,309 s each on 16 vCPUs (AMD EPYC, Intel Xeon).", "HSE06 single point, 4 runs (164 atoms): 462 to 639 s each on 16 vCPUs (AMD EPYC)."]}